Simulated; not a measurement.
{"formula": "Zn7Mo6O24", "space_group": "P-1", "property": "Bader charges", "method": {"name": "r²SCAN+U (U = 2.7 eV on Mo), with Bader's analysis of the density", "program": "our DFT code", "known_error": "In our tests on over 100 crystals, our DFT code's and VASP's mean charges of an element differed by 0.01 e in the median, and by about 0.3 e at most, in perchlorates, where our DFT code's match a calculation with all the electrons."}, "notes": ["Sites are numbered by element in the order of the structure's list, and are given only where an element's atoms differ by 0.05 e or more.", "A Bader charge is not an oxidation state: in a salt it's usually smaller, and in an alloy it also counts how the atoms share the space.", "Our own script averages the atoms' charges, and gives any maximum of the density on a bond between two like atoms of a non-metal or metalloid to those atoms.", "The remaining notes are on the crystal's structure and ground state.", "The gap in r²SCAN+U may be too narrow, but a U on Mo or W can also open a gap in a crystal that is really a metal.", "r²SCAN+U can choose the wrong magnetic order, or give one to a crystal that really has none.", "A U can give moments to a compound with one d electron that really has none, as it does the metal SrVO₃, and VO₂, whose ions really pair."], "values": {"mean_charges_e": {"Zn": 1.44, "Mo": 2.7, "O": -1.09}, "charges_of_unlike_sites_e": {"Mo1": 2.55, "Mo2": 2.78, "Mo3": 2.77, "O1": -1.12, "O2": -1.13, "O3": -1.09, "O4": -1.18, "O5": -1.01, "O6": -1.08, "O7": -1.01, "O8": -1.1, "O9": -1.18, "O10": -1.12, "O11": -1.03, "O12": -1.07}, "mean_basin_volumes_Å3": {"Zn": 9.5, "Mo": 11.3, "O": 15.3}}, "structure": {"cell": {"a": 6.99, "b": 8.171, "c": 9.907, "alpha": 103.95, "beta": 105.17, "gamma": 100.94}, "sites": [["Zn", "1a", 0, 0, 0], ["Zn", "2i", 0.0424, 0.6966, 0.5091], ["Zn", "2i", 0.2673, 0.7769, 0.2766], ["Zn", "2i", 0.3854, 0.4517, 0.1057], ["Mo", "2i", 0.0971, 0.5935, 0.8418], ["Mo", "2i", 0.227, 0.149, 0.7726], ["Mo", "2i", 0.4088, 0.226, 0.3849], ["O", "2i", 0.0182, 0.2213, 0.6783], ["O", "2i", 0.0599, 0.55, 0.6454], ["O", "2i", 0.1121, 0.8086, 0.9502], ["O", "2i", 0.1477, 0.536, 0.1484], ["O", "2i", 0.1767, 0.9269, 0.6841], ["O", "2i", 0.229, 0.1772, 0.9578], ["O", "2i", 0.2408, 0.2795, 0.4792], ["O", "2i", 0.2862, 0.0113, 0.2588], ["O", "2i", 0.3312, 0.5233, 0.9155], ["O", "2i", 0.3502, 0.7613, 0.4839], ["O", "2i", 0.4459, 0.3688, 0.2825], ["O", "2i", 0.4703, 0.253, 0.7673]], "relaxed_in": "r²SCAN+U (U = 2.7 eV on Mo)", "starting_structure": "a calculated one from the Materials Project"}, "ground_state": {"method": "r²SCAN+U", "program": "our DFT code", "energy_above_hull_meV_per_atom": 65, "magnetic_order": "antiferromagnetic"}, "run_times": {"this_property": ["Our DFT code, r²SCAN+U single point with Bader charges (37 atoms, 84 k-points, spin-polarised): 3.1 min on 16 vCPUs (AMD EPYC)."]}}